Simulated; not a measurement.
{"formula": "TaMoO4", "space_group": "I4_1md", "property": "effective masses", "method": {"name": "r²SCAN+U without spin–orbit coupling or phonons, as the bare bands' conductivity masses, averaged over each edge's carriers at 300 K", "program": "The DFT code and BoltzTraP2 26.3.1", "known_error": "We have no test on magnets, whose masses depend strongly on the functional and the U."}, "notes": ["A carrier's mass is the harmonic mean over directions.", "The distance to the next band is the least at one k-point, among the states within 0.1 eV of the edge.", "A density-of-states mass is that of one band with both spins which would hold as many carriers.", "Spin–orbit coupling on its heavy atoms can change the masses markedly.", "The moments are held in their order, which a real crystal may have lost at 300 K. Another order, even of nearly the same energy, can halve or double a heavy mass.", "These masses can depend strongly on the U, and with the same U two codes differed by a quarter in one of our tests. Real carriers in such a crystal may hop as small polarons, which are left out.", "Coordinates of k are in the reciprocal axes of the conventional cell.", "The remaining notes are on the crystal's structure and ground state.", "The gap in r²SCAN+U may be too narrow, but a U on Mo or W can also open a gap in a crystal that is really a metal.", "r²SCAN+U can choose the wrong magnetic order, or give one to a crystal that really has none.", "A U can give moments to a compound with one d electron that really has none, as it does the metal SrVO₃, and VO₂, whose ions really pair."], "caution": "The crystal's structure or ground state is in some doubt; see the notes after the results.", "values": {"electron_mass_mₑ": 1.2, "electron_masses_by_direction_mₑ": {"in the ab plane": 0.82, "along c": 10}, "electron_density_of_states_mass_mₑ": 1.3, "effective_density_of_conduction_states_at_300_K_per_cm3": 3.5e+19, "conduction_bottom_at": "Γ", "distance_to_the_next_conduction_band_of_its_spin_eV": 0.57, "distance_to_the_conduction_bottom_of_the_other_spin_eV": 0.23, "hole_mass_mₑ": 1.3, "hole_masses_by_direction_mₑ": {"in the ab plane": 1.8, "along c": 0.91}, "hole_density_of_states_mass_mₑ": 4.3, "effective_density_of_valence_states_at_300_K_per_cm3": 2.2e+20, "valence_top_at": "zone-boundary point k = (0.5, 0, 0.5)", "distance_to_the_next_valence_band_of_its_spin_eV": 0.0, "distance_to_the_valence_top_of_the_other_spin_eV": 0.47}, "structure": {"cell": {"a": 6.888, "c": 5.902}, "sites": [["Ta", "4a", 0, 0, 0], ["Mo", "4a", 0, 0, 0.4732], ["O", "8b", 0, 0.2853, 0.47], ["O", "8b", 0, 0.2933, 0.9969]], "relaxed_in": "r²SCAN+U (U = 2.7 eV on Mo)", "starting_structure": "a guess, made by putting other elements into another crystal's structure, and relaxing or resizing it with learned potentials"}, "ground_state": {"method": "r²SCAN+U", "program": "dft", "energy_above_hull_meV_per_atom": 205, "magnetic_order": "ferromagnetic"}, "notes_on_the_results": {"notes": ["The remaining notes are on the crystal's structure and ground state.", "The crystal lies 205 meV per atom above another structure of this formula, one from our own calculations in space group P-42_1m.", "The gap depends on the magnetic order: on the k-points of the final runs in r²SCAN+U, an order with opposed spins at +5.3 meV per Mo has a gap about 0.4 eV wider than the given order's."]}, "run_times": {"this_property": ["r²SCAN+U single point with band energies, 5 runs (12 atoms, 256 k-points, spin-polarised): from 13 s (bands at 46 k-points) to 32 s (bands at 252 k-points) on 16 vCPUs (AMD EPYC), summing to 2.2 min.", "r²SCAN+U single point with band energies (12 atoms, 256 k-points, bands at 17 k-points, spin-polarised): 22 s on 4 vCPUs (AMD EPYC).", "BoltzTraP2, band interpolation and Boltzmann transport (12 atoms, 6 bands, 500 irreducible k-points): 22 s on 4 vCPUs (AMD EPYC).", "Together these used 38 vCPU-minutes."]}}